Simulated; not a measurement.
{"formula": "Ta", "space_group": "Im-3m", "property": "surface energy and work function", "of": {"face": "(2 1 1)", "termination": "half a plane of Ta, with Ta at 1.35 Å beneath it as cut"}, "method": {"name": "r²SCAN on a slab", "program": "dft", "known_error": "In our r²SCAN tests, work functions were 0.2 eV too low on average and up to 0.7 (37 faces of 16 crystals), and five elements' mean surface energies within 21% of measurement; compounds' are untested."}, "notes": ["The surface stress is rough: in our test on one face of a metal, it went from 0.8 to 1.9 N/m with the mesh and the thickness.", "The cut leaves half of one plane on each side, and a face that ends in a whole plane can have very different values. The measurements needn't be of this ending.", "The cut breaks 59.8 Ta–Ta (2.86 to 3.30 Å) bonds per nm², for the two new faces together.", "The slab is bare and stoichiometric. A learned potential (PET-OMat) chose its cut and starting positions, from which r²SCAN relaxed it. A reconstruction may have been missed, and no other thickness was tried.", "The values leave out spin–orbit coupling.", "The remaining notes are on the crystal's structure and ground state.", "A real form can lie above another if it is made at high pressure or temperature. DFT can also misrank two forms, as r²SCAN puts rutile above anatase, and hcp Co above bcc."], "caution": "The crystal's structure or ground state is in some doubt; see the notes after the results.", "structure": {"cell": {"a": 3.305}, "sites": [["Ta", "2a", 0, 0, 0]], "relaxed_in": "r²SCAN", "starting_structure": "a measured one from the Crystallography Open Database", "slab": {"atoms": 24, "thickness_A": 16.2, "surface_cell": {"a": 2.86, "b": 9.35, "gamma": 90.0}}}, "values": {"surface_energy_J_per_m2": 2.86, "work_function_eV": 4.19, "tensile_surface_stress_averaged_over_directions_N_per_m": 2.6, "outer_atoms_move_out_from_slab_middle_A": {"Ta": -0.27}}, "measured": ["The measured work function is 4.25 eV, on a polycrystal (quoted by Tran et al., arXiv:1902.07811, 2019).", "The measured work function is 4.1 eV, on the (100) face, on a single crystal (quoted by Tran et al., arXiv:1902.07811, 2019).", "The measured work function is 4.74 eV, on the (110) face, on a single crystal (quoted by Tran et al., arXiv:1902.07811, 2019).", "The measured work function is 4.45 eV, on the (211) face, on a single crystal (quoted by Tran et al., arXiv:1902.07811, 2019).", "A measured value depends on the face, and on how clean and flat the surface was.", "Measured on Ta (bcc, Im-3m): mean surface energy 2.9 J/m² (best value, extrapolated to 0 K).", "Measured on Ta (bcc, Im-3m): mean surface energy 2.8 J/m².", "Measured: work function 4.45 eV ((211) face)."], "ground_state": {"method": "r²SCAN", "program": "dft", "energy_above_hull_meV_per_atom": 9, "magnetic_order": "none"}, "notes_on_the_results": {"notes": ["Another cut of this face gives 2.94 J/m².", "The remaining notes are on the crystal's structure and ground state.", "The crystal lies 9 meV per atom above another structure of this formula, a measured one (COD 2105715) in space group P-42_1m."]}, "run_times": {"this_property": ["The learned potential PET-OMat, screening and relaxations of candidate slabs, 3 runs (at most 112 atoms): from 17 s (1 face) to 30 s (7 faces) on 16 vCPUs (AMD EPYC), summing to 64 s.", "r²SCAN relaxation in a fixed cell, 3 runs (cell with vacuum): from 13 s (7 atoms, 169 k-points, 3 steps) to 4.3 min (24 atoms, 52 k-points, 7 steps) on 16 vCPUs, summing to 5.0 min.", "r²SCAN relaxation in a fixed cell (9 atoms, 121 k-points, cell with vacuum, 3 steps): 23 s on 4 vCPUs (AMD EPYC).", "r²SCAN single point, 5 runs: from 11 s (1 atom, 10,108 k-points) to 34 s (1 atom, 11,172 k-points) on 4 vCPUs (AMD EPYC), summing to 1.9 min.", "r²SCAN single point, 3 runs: from 21 s (12 atoms, 228 k-points, cell with vacuum) to 44 s (24 atoms, 114 k-points, cell with vacuum) on 16 vCPUs, summing to 91 s.", "Together these used 2.2 vCPU-hours.", "These runs were for 4 cuts of its faces together."]}}